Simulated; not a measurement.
{"formula": "Pd6GeSi2", "space_group": "P-62m", "property": "plasma frequency and Fermi velocity", "method": {"name": "r²SCAN", "program": "The DFT code and BoltzTraP2 26.3.1", "known_error": "In our tests on 28 metals, its plasma frequencies missed the measured ones by 13% in the median and were mostly too high, most of all in the magnets Fe and FeSn, at 1.7 and 2.6 times the measured."}, "notes": ["BoltzTraP2 interpolated the bands from 336 irreducible k-points. The sums over the Fermi surface are at 300 K, without spin–orbit coupling. The plasma frequency is Drude's, unscreened. All electrons are taken to have one mean free path λ, which isn't calculated. Correlations that make electrons heavier are left out."], "caution": "The crystal's structure or ground state is in some doubt; see the notes after the results.", "structure": {"cell": {"a": 6.527, "c": 3.53}, "sites": [["Pd", "3f", 0.3955, 0, 0], ["Pd", "3g", 0.7265, 0, 0.5], ["Ge", "1a", 0, 0, 0], ["Si", "2d", "1/3", "2/3", 0.5]], "relaxed_in": "r²SCAN", "starting_structure": "a calculated one from the Open Quantum Materials Database"}, "values": {"plasma_frequency_eV": 4.66, "rms_fermi_velocity_1e5_m_per_s": 7.91, "resistivity_times_mean_free_path_1e-16_ohm_m2": 18.3, "lowest_plasma_frequency_eV": 4.3, "highest_plasma_frequency_eV": 5.29, "resistivity_times_mean_free_path_along_best_axis_1e-16_ohm_m2": 13.9, "resistivity_times_mean_free_path_along_worst_axis_1e-16_ohm_m2": 21.8}, "ground_state": {"method": "r²SCAN", "program": "dft", "energy_above_hull_meV_per_atom": 37, "magnetic_order": "none"}, "notes_on_the_results": {"notes": ["The plasma frequency is 4.30 eV in the ab plane and 5.29 along c, with a root mean square of 4.66. On their own k-mesh, these sums have 0.19 states per eV and atom at the Fermi level.", "The resistivity times λ is 21.8 × 10⁻¹⁶ Ω m² in the ab plane and 13.9 along c, with a harmonic mean of 18.3.", "The remaining notes are on the crystal's structure and ground state.", "The crystal lies 37 meV per atom above another structure of this formula, one from our own calculations in space group P-6."]}, "run_times": {"this_property": ["r²SCAN single point with band energies, 2 runs (9 atoms, 396 k-points): 23 s (bands at 56 k-points) and 29 s (bands at 140 k-points) on 4 vCPUs (AMD EPYC).", "r²SCAN single point with band energies, 3 runs (9 atoms, 396 k-points): from 12 s (bands at 336 k-points) to 17 s (bands at 320 k-points) on 16 vCPUs (AMD EPYC), summing to 45 s.", "BoltzTraP2, band interpolation and Boltzmann transport, 3 runs (9 atoms, 4 bands): from 6 s (140 irreducible k-points) to 7 s (336 irreducible k-points) on 4 vCPUs (AMD EPYC), summing to 20 s.", "Together these used 17 vCPU-minutes."]}}